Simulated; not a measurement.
{"material": "amorphous SiO₂/largely crystalline HfO₂ with an oxide layer of 50% Ba and 50% Ca", "family": "dipole layers between amorphous silica and largely crystalline hafnia", "design": {"dopant": "Ca", "codopant": "Ba", "share": 50}, "added_cations_1e14_per_cm2": {"Ba": 3.63, "Ca": 3.63}, "method": "Learned potentials made this structure. NEP89 quenched the two films, and PET-MAD relaxed them, and then, with every mass set to 25 u, melted the middle of the stack at 5000 K, held it at 3200 K for 4.5 ps, cooled it to 1400 K in 9 ps and then to 100 K, and relaxed it. r²SCAN at 500 eV (PAW, Γ point, dipole correction) then relaxed it for up to 12 steps, towards 0.12 eV/Å. Atoms tagged 0 stayed where the potentials put them, and those tagged 2 moved as one body. The undoped stacks' and crystalline oxides' values were calculated beforehand in the DFT code, with the same PAW files. A threshold shift is the vacuum step of a blank, which is the same stack with a layer of HfO₂, less this stack's.", "check_against_measurements": "This method missed its check: for six elements, differences between mean shifts were 0.32 V off, where 0.25 was allowed and predicting no change gives 0.44. That supports a large change's direction, and not its size. The other quantities are unchecked. No measured shift was compared for Ba. No measured shift was compared for Ca.", "limits": "There is no silicon channel, gate metal or fixed charge, and the layer was put at the interface by hand. The potentials have no explicit long-range electrostatics. PET-MAD's energies favour large dipoles more than r²SCAN's do, so it probably exaggerates differences between layers. The slab's free faces can set its gap. The melt's height is fixed by an assumed volume for each oxide, which the added thickness mostly repeats.", "note": "This is one small glass. Its step scatters from glass to glass by 0.6 to 1.2 V, depending on the layer, so only the mean of many is a prediction. A state's shares are as the DFT code divides it among the atoms, and another division would give other shares.", "zero_of_the_shifts": "The blank only adds HfO₂ to HfO₂, which should shift nothing, yet its vacuum step lies 0.26 ± 0.05 V from that of the stack with no layer, for an unknown cause. So the zero of these shifts is unsure by about that much, and those from the blank were mostly more negative than the measured ones.", "threshold_shift_of_all_cells_V": {"mean": -1.093, "standard_error": 0.077, "cells": 128, "mean_from_the_stack_with_no_layer": -0.828}, "r2SCAN": {"vacuum_step_hafnia_less_silica_eV": -0.731, "slab_gap_eV": 4.265, "highest_filled_state_shares": {"O": 0.93, "Si": 0.0, "Hf": 0.04, "Ba": 0.02, "Ca": 0.0}, "lowest_empty_state_shares": {"O": 0.56, "Si": 0.05, "Hf": 0.12, "Ba": 0.15, "Ca": 0.12}, "threshold_shift_V": -0.854, "largest_force_left_eV_per_angstrom": 0.11, "dopants": {"Ba": {"effective_coordination_number": 5.06, "oxygen_bond_angstrom": 2.658, "share_of_its_oxygens_on_Si": 0.4, "share_of_its_oxygens_on_Hf": 0.6}, "Ca": {"effective_coordination_number": 4.19, "oxygen_bond_angstrom": 2.27, "share_of_its_oxygens_on_Si": 0.38, "share_of_its_oxygens_on_Hf": 0.62}}, "Si_O_Si_bridges": 44, "oxygens_on_one_Si": 8, "O_O_bonds": 0}, "structure_from_the_learned_potentials": {"cell_angstrom": [10.5, 10.5, 29.0], "elements": "O O Si O O O O Si O O O Si O O O Si O Si Si O O O O O O O Si O Si Si O O O Si O O Si O Si O Si O O O O Si O O Si O Si O O O O Si O O Si O O Si Si O O Si Si O Si Si O O O Hf O Hf O Hf Hf Hf Hf Hf O O O O O Hf O O O O O O O Hf O Hf O Hf O Hf O O Hf O Hf O Hf O O O Hf O O O O Hf O O O O O Hf O Hf Hf O O O Hf O Hf O O O O Hf O Hf O O O O Ba O Ba Ba O Ca O Ba O O O Ca O O Ca Ca", "tags": "0111011001111001111101001101100101010000011001100000110001111011000011011112221212222212111212112221222111221211112221221212112112111111222221211111111111111111", "positions_angstrom": [[8.967, 6.445, 8.23], [1.994, 1.817, 12.129], [8.937, 3.97, 11.716], [5.02, 6.6, 9.91], [9.405, 0.626, 8.116], [9.694, 8.136, 13.019], [9.307, 4.924, 10.411], [9.169, 3.607, 6.361], [5.308, 5.463, 5.402], [6.952, 1.766, 13.641], [7.506, 9.304, 12.573], [6.831, 8.454, 11.374], [3.359, 7.87, 11.527], [7.286, 8.563, 7.994], [1.901, 3.538, 7.643], [0.89, 2.139, 10.997], [9.228, 10.24, 11.016], [2.033, 4.325, 9.012], [9.905, 10.389, 9.524], [2.664, 9.476, 9.63], [4.008, 9.13, 7.483], [3.595, 4.71, 9.186], [6.119, 5.39, 7.835], [0.86, 5.498, 8.903], [4.035, 10.486, 11.533], [9.569, 0.016, 13.8], [3.455, 10.267, 8.478], [4.718, 2.697, 12.508], [2.815, 9.391, 11.244], [6.698, 5.622, 6.283], [3.082, 10.198, 5.321], [0.631, 0.91, 9.958], [2.336, 0.606, 7.654], [9.152, 9.596, 12.527], [7.866, 4.524, 5.936], [1.531, 3.421, 10.235], [9.377, 0.523, 6.489], [7.292, 7.122, 5.927], [1.704, 3.716, 6.04], [3.676, 7.601, 5.187], [1.979, 0.696, 6.059], [1.531, 9.488, 12.131], [5.871, 7.406, 12.174], [3.804, 6.419, 7.367], [4.608, 0.813, 9.001], [6.33, 2.364, 12.307], [6.008, 9.394, 10.338], [8.884, 2.026, 6.037], [8.414, 7.812, 8.904], [9.402, 3.874, 7.946], [4.685, 5.792, 8.558], [0.396, 0.261, 5.912], [9.939, 2.636, 11.623], [9.374, 4.772, 13.042], [2.661, 4.949, 5.477], [9.754, 5.168, 8.851], [0.123, 4.007, 5.679], [7.358, 3.568, 11.768], [3.228, 2.306, 13.132], [4.02, 5.546, 12.327], [7.856, 7.604, 10.416], [7.172, 8.71, 6.36], [3.137, 5.297, 13.706], [6.298, 1.395, 10.987], [8.358, 9.813, 5.991], [4.127, 9.036, 5.866], [3.829, 6.07, 5.784], [2.122, 2.226, 5.484], [4.543, 6.796, 11.462], [5.244, 0.323, 10.47], [5.762, 9.239, 5.694], [9.763, 8.798, 9.044], [3.87, 7.006, 19.924], [7.335, 3.207, 18.202], [9.114, 9.544, 18.049], [3.872, 9.427, 22.278], [0.371, 5.546, 23.758], [2.12, 1.591, 23.381], [3.846, 8.549, 18.29], [7.368, 4.183, 22.288], [5.619, 5.894, 19.667], [2.121, 6.843, 23.386], [9.111, 5.593, 21.806], [7.373, 7.991, 23.813], [9.108, 0.342, 21.795], [0.37, 7.989, 23.809], [3.887, 9.748, 20.044], [0.37, 4.18, 22.284], [8.948, 4.62, 18.144], [3.36, 1.217, 14.299], [7.351, 9.696, 20.102], [5.623, 8.313, 21.997], [2.167, 2.134, 18.127], [2.119, 5.592, 21.803], [5.557, 4.547, 18.191], [0.512, 8.535, 18.24], [7.368, 2.738, 23.811], [7.37, 9.429, 22.278], [9.117, 3.067, 21.994], [9.086, 5.69, 19.779], [9.12, 8.313, 21.994], [0.369, 9.428, 22.28], [7.365, 0.296, 23.752], [2.324, 4.652, 18.157], [7.231, 8.544, 18.274], [9.241, 1.981, 17.975], [9.116, 1.592, 23.38], [5.619, 3.066, 21.997], [2.084, 0.668, 19.674], [5.622, 5.595, 21.805], [7.392, 1.702, 19.698], [2.218, 7.283, 18.081], [0.383, 3.253, 18.24], [5.509, 7.297, 18.106], [3.872, 0.293, 23.751], [2.122, 3.063, 21.992], [0.371, 2.736, 23.804], [9.156, 0.586, 19.585], [5.618, 0.343, 21.793], [3.871, 7.988, 23.809], [0.386, 4.454, 20.054], [2.121, 8.313, 21.994], [2.648, 3.744, 13.658], [5.622, 6.842, 23.391], [7.496, 7.826, 16.36], [3.865, 3.24, 18.623], [5.618, 1.589, 23.381], [0.233, 7.85, 16.347], [3.876, 4.499, 20.201], [0.362, 0.296, 23.751], [5.627, 0.638, 19.674], [7.438, 3.263, 16.249], [2.151, 5.935, 19.68], [0.37, 9.689, 20.09], [7.545, 6.982, 19.526], [5.454, 2.035, 18.04], [7.367, 5.546, 23.768], [9.119, 6.843, 23.39], [3.867, 2.735, 23.811], [3.87, 4.18, 22.285], [2.117, 0.34, 21.798], [0.352, 1.715, 19.873], [3.87, 5.545, 23.76], [0.166, 6.958, 19.474], [8.77, 5.415, 15.691], [1.809, 6.238, 13.8], [5.508, 1.026, 15.619], [2.054, 9.405, 14.588], [0.327, 4.012, 16.375], [1.815, 5.853, 16.228], [5.698, 9.88, 18.063], [9.409, 2.322, 14.634], [2.062, 9.86, 18.082], [3.866, 1.778, 20.021], [3.924, 5.57, 15.085], [0.307, 6.496, 12.204], [3.961, 8.66, 16.259], [7.326, 4.471, 20.167], [5.36, 7.033, 15.856], [9.106, 8.831, 15.265]]}, "structure_after_r2SCAN": {"cell_angstrom": [10.5, 10.5, 29.0], "elements": "O O Si O O O O Si O O O Si O O O Si O Si Si O O O O O O O Si O Si Si O O O Si O O Si O Si O Si O O O O Si O O Si O Si O O O O Si O O Si O O Si Si O O Si Si O Si Si O O O Hf O Hf O Hf Hf Hf Hf Hf O O O O O Hf O O O O O O O Hf O Hf O Hf O Hf O O Hf O Hf O Hf O O O Hf O O O O Hf O O O O O Hf O Hf Hf O O O Hf O Hf O O O O Hf O Hf O O O O Ba O Ba Ba O Ca O Ba O O O Ca O O Ca Ca", "tags": "0111011001111001111101001101100101010000011001100000110001111011000011011112221212222212111212112221222111221211112221221212112112111111222221211111111111111111", "positions_angstrom": [[8.967, 6.445, 8.23], [1.955, 1.813, 12.102], [8.905, 4.037, 11.671], [5.053, 6.629, 9.877], [9.405, 0.626, 8.116], [9.587, 8.304, 13.022], [9.267, 4.981, 10.374], [9.169, 3.607, 6.361], [5.308, 5.463, 5.402], [6.961, 1.809, 13.543], [7.435, 9.45, 12.551], [6.835, 8.515, 11.374], [3.439, 7.921, 11.508], [7.286, 8.563, 7.994], [1.901, 3.538, 7.643], [0.848, 2.163, 10.981], [9.113, 10.304, 10.934], [2.034, 4.33, 9.011], [9.893, 10.394, 9.507], [2.659, 9.462, 9.601], [4.008, 9.13, 7.483], [3.596, 4.721, 9.192], [6.119, 5.39, 7.835], [0.86, 5.498, 8.903], [3.988, 10.519, 11.52], [9.578, 0.266, 13.632], [3.455, 10.267, 8.478], [4.691, 2.748, 12.485], [2.803, 9.384, 11.207], [6.698, 5.622, 6.283], [3.082, 10.198, 5.321], [0.608, 0.911, 9.968], [2.336, 0.606, 7.654], [9.084, 9.755, 12.477], [7.866, 4.524, 5.936], [1.536, 3.413, 10.214], [9.377, 0.523, 6.489], [7.292, 7.122, 5.927], [1.704, 3.716, 6.04], [3.676, 7.601, 5.187], [1.979, 0.696, 6.059], [1.453, 9.405, 11.998], [5.917, 7.427, 12.175], [3.804, 6.419, 7.367], [4.608, 0.813, 9.001], [6.309, 2.434, 12.246], [5.979, 9.415, 10.334], [8.884, 2.026, 6.037], [8.414, 7.812, 8.904], [9.402, 3.874, 7.946], [4.685, 5.792, 8.558], [0.396, 0.261, 5.912], [9.904, 2.709, 11.571], [9.339, 4.913, 12.938], [2.661, 4.949, 5.477], [9.754, 5.168, 8.851], [0.123, 4.007, 5.679], [7.324, 3.641, 11.704], [3.164, 2.43, 13.062], [4.046, 5.572, 12.237], [7.875, 7.653, 10.432], [7.172, 8.71, 6.36], [3.043, 5.415, 13.544], [6.25, 1.453, 10.944], [8.358, 9.813, 5.991], [4.127, 9.036, 5.866], [3.829, 6.07, 5.784], [2.122, 2.226, 5.484], [4.594, 6.834, 11.427], [5.218, 0.346, 10.472], [5.762, 9.239, 5.694], [9.775, 8.792, 9.044], [3.691, 7.42, 19.586], [7.15, 3.642, 17.828], [8.931, 9.931, 17.658], [3.694, 9.862, 21.912], [0.192, 5.981, 23.391], [1.941, 2.026, 23.015], [3.666, 8.931, 17.976], [7.189, 4.618, 21.922], [5.442, 6.281, 19.32], [1.942, 7.278, 23.02], [8.932, 6.028, 21.44], [7.194, 8.426, 23.446], [8.93, 0.777, 21.428], [0.192, 8.424, 23.442], [3.692, 10.178, 19.688], [0.191, 4.615, 21.917], [8.806, 5.006, 17.797], [3.242, 1.418, 14.292], [7.188, 10.124, 19.739], [5.445, 8.748, 21.631], [1.99, 2.517, 17.755], [1.941, 6.027, 21.436], [5.388, 4.959, 17.821], [0.342, 8.906, 17.949], [7.189, 3.173, 23.444], [7.191, 9.864, 21.912], [8.938, 3.502, 21.628], [8.916, 6.089, 19.426], [8.941, 8.748, 21.628], [0.19, 9.863, 21.913], [7.186, 0.731, 23.386], [2.119, 5.036, 17.828], [7.031, 8.929, 17.97], [9.097, 2.35, 17.559], [8.937, 2.027, 23.014], [5.44, 3.501, 21.63], [1.911, 1.081, 19.296], [5.443, 6.03, 21.438], [7.236, 2.121, 19.31], [2.036, 7.678, 17.76], [0.217, 3.672, 17.906], [5.333, 7.691, 17.798], [3.693, 0.728, 23.385], [1.943, 3.498, 21.625], [0.192, 3.171, 23.437], [8.982, 1.001, 19.204], [5.439, 0.778, 21.426], [3.692, 8.422, 23.442], [0.209, 4.864, 19.717], [1.942, 8.748, 21.628], [2.554, 3.868, 13.482], [5.443, 7.277, 23.024], [7.258, 8.22, 16.066], [3.686, 3.642, 18.232], [5.44, 2.024, 23.015], [0.016, 8.131, 16.102], [3.709, 4.908, 19.82], [0.184, 0.73, 23.384], [5.452, 1.071, 19.318], [7.263, 3.721, 15.901], [1.978, 6.33, 19.343], [0.184, 10.112, 19.721], [7.387, 7.383, 19.188], [5.289, 2.433, 17.681], [7.188, 5.981, 23.402], [8.94, 7.278, 23.024], [3.688, 3.17, 23.444], [3.692, 4.614, 21.918], [1.939, 0.775, 21.432], [0.169, 2.133, 19.507], [3.692, 5.98, 23.394], [-0.0, 7.361, 19.192], [8.624, 5.872, 15.303], [1.722, 6.352, 13.518], [5.405, 1.139, 15.41], [1.824, 9.768, 14.467], [0.182, 4.397, 16.046], [1.621, 6.221, 15.918], [5.5, 10.264, 17.748], [9.29, 2.586, 14.63], [1.878, 10.245, 17.709], [3.686, 2.208, 19.646], [3.763, 5.757, 14.942], [0.2, 6.764, 12.022], [3.809, 8.982, 15.936], [7.147, 4.885, 19.798], [5.189, 7.326, 15.557], [8.911, 9.282, 15.219]]}, "run_times": ["melt and quench of 2 cells with the learned potential PET-MAD, 64 runs (160 atoms): 1,966 to 6,242 s each on 4 vCPUs (AMD EPYC, Intel Xeon).", "r²SCAN relaxation, 128 runs (160 atoms): 118 to 1,112 s each on 16 vCPUs (AMD EPYC, Intel Xeon).", "HSE06 single point, 4 runs (160 atoms): 519 to 1,405 s each on 16 vCPUs (AMD EPYC, Intel Xeon)."]}